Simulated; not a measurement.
{"material": "amorphous Si₂₃As₁₇Te₆₀", "family": "selector and phase-change alloys", "design": {"base": "Te", "second": "Si", "second_percent": 23, "third": "As", "third_percent": 17, "fourth": null, "fourth_percent": 0}, "nominal_atomic_percent": {"As": 17.0, "Si": 23.0, "Te": 60.0}, "method": "A learned potential (a NEP) cooled 6 melts of about 100 atoms (starting temperature 1200 K) at 0.7 K/ps, under 0.3 GPa, and another, PET-MAD, annealed them. r²SCAN+rVV10 then relaxed each glass's atoms and volume at 0 K. The melts were cooled under a load, which was chosen to bring six trial glasses near their measured densities. So fast a quench leaves more disorder than a real glass has, and the composition may really crystallise or unmix. The cells were relaxed in r²SCAN+rVV10 at one k-point, without spin, first by VASP and then more tightly by our DFT code, which moved a cell's atoms by up to 1.72 Å. The density, the neighbours, the spectrum and HSE06's levels are our DFT code's, of the cells as it left them. The moduli, the formation energy and any dielectric constant are VASP's, of the cells as VASP had left them. A cell counts as relaxed if no force is over 0.15 eV/Å. A learned potential proposes how the ions follow a strain or a field, and directions in which it slides are pinned. That can leave one cell's modulus a fifth too high. The moduli are Voigt's averages, an upper bound. Neighbours are counted within 0.4 Å of the sum of their covalent radii but not across four-membered rings, and their means are over the atoms. The mean bond length averages each kind of bond's median. The formation energy is from the elements' crystals and molecules, whose runs had their own cutoff and k-meshes, with no correction. The electrons' responses are plain r²SCAN's. The spectrum is our DFT code's, of independent electrons on a 2×2×2 mesh, with the empty bands raised by HSE06's shift. Tauc's line is fitted where α is 100,000 to 400,000 per cm. The index is at 1550 nm, from that spectrum alone. The index leaves out the defects' absorption, below the Tauc gap or under 0.25 eV in r²SCAN. From that cut up to the foot of the range of Tauc's fit, or to 0.2 eV above the cut if that is higher, ε₂ is capped by a curve of Tauc's form, (1 − cut/E)², which is scaled to meet the spectrum there, so that ε₂ falls to zero with no step. That shape is a choice. The index's standard error holds the cut and the cap still. A nearly gapless cell's index can be a fifth from the others'. In plain r²SCAN the mean gap of the cells is 0.70 eV at Γ, but 0.55 eV on the spectrum's mesh, so a gap at Γ can overstate a cell's band gap.", "check_against_measurements": {"summary": "Against measurements on chalcogenide films and glasses, this method's mean error, and its root-mean-square error in a change, were: density 3% low and 4% (32 cases, and 1 with no value); Young's modulus 14% low and 20% (32 cases); index 7% high and 11% (18 cases); dielectric constant κ 4% high and 24% (8 cases, and 2 with no value); Tauc gap 22% low and 29% (27 cases). Over amorphous materials of all sorts, they were 1% high and 2% for 50 bond lengths, and 1% high and 13% for 53 coordination numbers. Between like materials the Tauc gap did no better than predicting no change. There were too few cases to judge dielectric constant κ. No formation energy or thermal conductivity was compared. The check didn't have the cap on the spectrum, or our DFT code's relaxation, spectra and levels, so the errors with those are untested.", "properties": {"density": {"bar": "met", "least_change_taken_as_resolved": "10%"}, "Young's modulus": {"bar": "missed, with an error in a change of 20%, against a bar of 13% and 44% for predicting no change", "least_change_taken_as_resolved": "22%"}, "refractive index": {"bar": "missed, with an error in a change of 11%, against a bar of 3.5% and 22% for predicting no change", "least_change_taken_as_resolved": "13%"}, "mean bond length": {"bar": "missed, with an error in a change of 2.7% among films, against a bar of 2% and 22% for predicting no change", "least_change_taken_as_resolved": "4%"}, "mean coordination number": {"bar": "missed, with an error in a change of 13% (15% among films), against a bar of 10% and 69% for predicting no change", "least_change_taken_as_resolved": "17%"}}, "failed": {"Tauc gap, between like materials": "an error in a change of 29%, against a bar of 9% and 24% for predicting no change"}}, "density_g_per_cm3": {"mean": 4.669, "standard_error": 0.02, "cells": 6}, "youngs_modulus_gpa": null, "refractive_index": {"mean": 3.269, "standard_error": 0.042, "cells": 6}, "tauc_gap_ev": {"mean": 0.999, "standard_error": 0.045, "cells": 6}, "mean_coordination": {"mean": 2.663, "standard_error": 0.01, "cells": 6}, "mean_bond_length_angstrom": {"mean": 2.562, "standard_error": 0.004, "cells": 6}, "formation_energy_ev_per_atom": {"mean": 0.045, "standard_error": 0.002, "cells": 6}, "reuss_lower_bound_on_youngs_modulus_gpa": null, "neighbours": {"As": {"As": {"number": 0.686, "median_distance_angstrom": 2.494}, "Si": {"number": 1.01, "median_distance_angstrom": 2.402}, "Te": {"number": 1.324, "median_distance_angstrom": 2.642}}, "Si": {"As": {"number": 0.746, "median_distance_angstrom": 2.402}, "Si": {"number": 0.261, "median_distance_angstrom": 2.34}, "Te": {"number": 2.993, "median_distance_angstrom": 2.532}}, "Te": {"As": {"number": 0.375, "median_distance_angstrom": 2.642}, "Si": {"number": 1.147, "median_distance_angstrom": 2.532}, "Te": {"number": 0.528, "median_distance_angstrom": 2.816}}}, "spectrum": {"note": "Near and below the gap it includes the defect states that so fast a quench leaves. There one cell's transition can dominate, and so coarse a mesh can exaggerate it. Points that those lowest transitions dominate are left out.", "photon_energy_ev": [1.0, 1.5, 2.0, 2.5, 3.0, 3.5, 4.0], "epsilon_2": [1.037, 2.79, 6.532, 9.11, 10.085, 10.024, 10.0]}, "each_cells_hse06_gap_between_levels_at_gamma_ev": [1.161, 0.832, 1.009, 0.94, 1.256, 0.822], "hse06_shift_of_the_spectrum_ev": 0.372, "each_cells_refractive_index": [3.264, 3.19, 3.464, 3.197, 3.259, 3.231], "notes_on_the_results": {"why_null": "Values of youngs_modulus_gpa and reuss_lower_bound_on_youngs_modulus_gpa that aren't known to be sound are left out.", "remarks": ["Cell 1 gave no response to a field. The electrons didn't reach self-consistency.", "Cell 2 gave no response to a field. As VASP had left it, its gap in r²SCAN is under 0.25 eV, which is too narrow for a finite field.", "Cell 3 gave no response to a field. The electrons didn't reach self-consistency.", "Cell 4 gave no response to a field. The electrons didn't reach self-consistency.", "HSE06's highest filled and lowest empty levels at Γ may be a defect's.", "HSE06's shift is how much further apart it puts the six levels on each side of the gap, on average, than r²SCAN does.", "Tauc's line is fitted to the cells' mean r²SCAN spectrum of independent electrons, raised by HSE06's shift, where α is 100,000 to 400,000 cm⁻¹.", "The cells that have a spectrum have a mean density of 4.669 g/cm³.", "The index depends on the place and the shape of its cut. With a linear ramp from 0.2 eV below the cut to 0.2 eV above it, in place of the cap, it would be 3.320."]}, "run_times": ["melt and quench on a learned NEP in LAMMPS, and an anneal on PET-MAD-S 1.6, 6 runs (96 to 104 atoms): 950 to 1,128 s each on 4 vCPUs (AMD EPYC).", "r²SCAN+rVV10 relaxation in our DFT code, 6 runs (96 to 104 atoms): 151 to 670 s each on 8 vCPUs (Intel Xeon).", "r²SCAN optical spectrum and HSE06 levels in our DFT code, 6 runs (96 to 104 atoms): 128 to 461 s each on 16 vCPUs (AMD EPYC, Intel Xeon)."]}